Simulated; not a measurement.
{"formula": "FeP4O11", "space_group": "P2_1/c", "property": "Bader charges", "method": {"name": "r²SCAN+U (U = 2.5 eV on Fe), with Bader's analysis of the density", "program": "our DFT code", "known_error": "In our tests on over 100 crystals, our DFT code's and VASP's mean charges of an element differed by 0.01 e in the median, and by about 0.3 e at most, in perchlorates, where our DFT code's match a calculation with all the electrons."}, "notes": ["Sites are numbered by element in the order of the structure's list, and are given only where an element's atoms differ by 0.05 e or more.", "A Bader charge is not an oxidation state: in a salt it's usually smaller, and in an alloy it also counts how the atoms share the space.", "Our own script averages the atoms' charges, and gives any maximum of the density on a bond between two like atoms of a non-metal or metalloid to those atoms.", "The remaining notes are on the crystal's structure and ground state.", "In our tests on oxides, the gap in r²SCAN with a U missed measured ones by 0.5 eV on average, and was about as often too wide as too narrow.", "r²SCAN+U can choose the wrong magnetic order, or give one to a crystal that really has none."], "caution": "The crystal's structure or ground state is in some doubt; see the notes after the results.", "values": {"mean_charges_e": {"Fe": 1.64, "P": 3.87, "O": -1.56}, "charges_of_unlike_sites_e": {"O1": -1.54, "O2": -1.54, "O3": -1.6, "O4": -1.53, "O5": -1.6, "O6": -1.52, "O7": -1.53, "O8": -1.51, "O9": -1.59, "O10": -1.59, "O11": -1.59}, "mean_basin_volumes_Å3": {"Fe": 9.7, "P": 2.9, "O": 16.6}}, "structure": {"cell": {"a": 8.181, "b": 12.36, "c": 11.261, "beta": 130.8}, "sites": [["Fe", "4e", 0.0082, 0.0288, 0.238], ["P", "4e", 0.0034, 0.7147, 0.8989], ["P", "4e", 0.3405, 0.505, 0.6568], ["P", "4e", 0.3497, 0.1507, 0.6], ["P", "4e", 0.3525, 0.6666, 0.2313], ["O", "4e", 0.0016, 0.6067, 0.8428], ["O", "4e", 0.0346, 0.1856, 0.1866], ["O", "4e", 0.1616, 0.2168, 0.5673], ["O", "4e", 0.2061, 0.5362, 0.6953], ["O", "4e", 0.2296, 0.7336, 0.0762], ["O", "4e", 0.2175, 0.6027, 0.2461], ["O", "4e", 0.2599, 0.0127, 0.9971], ["O", "4e", 0.2918, 0.0801, 0.474], ["O", "4e", 0.4627, 0.0936, 0.7613], ["O", "4e", 0.478, 0.1017, 0.2628], ["O", "4e", 0.4872, 0.7435, 0.8638]], "relaxed_in": "r²SCAN+U (U = 2.5 eV on Fe)", "starting_structure": "a calculated one from the Materials Project"}, "ground_state": {"method": "r²SCAN+U", "program": "our DFT code", "energy_above_hull_meV_per_atom": 0, "magnetic_order": "antiferromagnetic", "kind_of_order_is_decided_in_this_method": false}, "notes_on_the_results": {"notes": ["The basins leave out 5% of the cell, where the density is under 0.001 electrons per bohr³.", "The remaining notes are on the crystal's structure and ground state.", "The magnetic order is undecided, since the lowest states are too close to rank with confidence."]}, "run_times": {"this_property": ["Our DFT code, r²SCAN+U single point with Bader charges (64 atoms, 48 k-points, spin-polarised): 4.0 min on 16 vCPUs (Intel Xeon)."]}}